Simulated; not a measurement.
{"series": "Adsorption of NH3 on α-Al₂O₃(0001), beyond DFT", "what_changes": "how the surface is ended", "about": "These values are gathered from the members' own records, and the series may have further members that aren't given here. A pair of members is compared in the methods that have both. The methods disagree on it if two put it in opposite orders, each by more than any stated margin, and it's otherwise too close to tell if one is within that margin. Signs are counted likewise. A percentage is null where the mean size is within the margin. Agreement between methods doesn't show that they're right.", "quantities": [{"quantity": "adsorption energy, in eV", "methods_and_checks": ["Plane-wave PAW DFT, with one adsorbate in a periodic slab's cell. A learned potential proposed the poses, r²SCAN+rVV10 relaxed the best, and the other functionals took its lowest structure, which they relaxed again on metals and left as it was elsewhere, so another form may be lower in them. Each value is for the lowest structure found in which the adsorbate stays whole, counted from the clean slab and the free adsorbate, and is negative for binding. A member that reacted in every start, or in effect in its lowest structure, is missing. Reactions weren't searched for and no barrier was calculated, so a member with no remark on a lower product may be only metastable too. Members can also differ in their cell, as each one's coverage shows, and unlike surfaces in their slab's thickness and in how fully they're ended. The methods beyond DFT are single points on r²SCAN+rVV10's structures. The RPA takes the whole slab and PBEsol's orbitals, and rSE adds renormalised single excitations. A CCSD(T)-corrected value is RPA+rSE's on the slab, or failing that r²SCAN+rVV10's, plus CCSD(T)'s difference from it on a capped cluster."], "members": [{"member": "bare α-Al₂O₃(0001)", "note": "0.7 per nm²; N bonded to the surface's Al at 1.97 Å; in RPA+rSE its class passed our check against measurements", "RPA+rSE": -1.77, "RPA": -1.71, "r²SCAN+rVV10": -1.83, "rev-vdW-DF2": -1.68, "RPBE-D3": -1.58, "HSE06-D3": -1.84, "ωB97M-V": -1.78}, {"member": "fluorinated α-Al₂O₃(0001), with 15.3 bridging F per nm²", "note": "0.7 per nm²; no bond to the surface; in r²SCAN+rVV10 its class is unchecked against measurements; in RPA+rSE its class is unchecked against measurements", "RPA+rSE": -0.17, "RPA": -0.11, "r²SCAN+rVV10": -0.19, "rev-vdW-DF2": -0.15, "RPBE-D3": -0.13, "HSE06-D3": -0.18, "ωB97M-V": -0.2}, {"member": "hydroxylated α-Al₂O₃(0001), with 15.3 bridging OH per nm²", "note": "0.7 per nm²; hydrogen-bonded; in r²SCAN+rVV10 its class is unchecked against measurements; in RPA+rSE its class is unchecked against measurements", "RPA+rSE": -0.5, "RPA": -0.34, "r²SCAN+rVV10": -0.54, "rev-vdW-DF2": -0.51, "RPBE-D3": -0.52, "HSE06-D3": -0.56, "ωB97M-V": -0.47}], "agreement": {"margin": 0.05, "all methods": {"on_each_member's_sign": {"agree": 3, "disagree": 0}, "on_each_pair's_order": {"agree": 3, "disagree": 0}}, "RPA against RPA+rSE": {"on_each_member's_sign": {"agree": 3, "disagree": 0}, "on_each_pair's_order": {"agree": 3, "disagree": 0}, "mean_difference": 0.0933, "mean_absolute_difference_as_percent_of_the_mean_size": 11.5, "mean_absolute_difference_in_changes_between_members_as_percent_of_their_mean_size": 6.2}, "r²SCAN+rVV10 against RPA+rSE": {"on_each_member's_sign": {"agree": 3, "disagree": 0}, "on_each_pair's_order": {"agree": 3, "disagree": 0}, "mean_difference": -0.04, "mean_absolute_difference_as_percent_of_the_mean_size": 4.9, "mean_absolute_difference_in_changes_between_members_as_percent_of_their_mean_size": 2.5}, "rev-vdW-DF2 against RPA+rSE": {"on_each_member's_sign": {"agree": 3, "disagree": 0}, "on_each_pair's_order": {"agree": 3, "disagree": 0}, "mean_difference": 0.0333, "mean_absolute_difference_as_percent_of_the_mean_size": 4.9, "mean_absolute_difference_in_changes_between_members_as_percent_of_their_mean_size": 6.3}, "RPBE-D3 against RPA+rSE": {"on_each_member's_sign": {"agree": 3, "disagree": 0}, "on_each_pair's_order": {"agree": 3, "disagree": 0}, "mean_difference": 0.07, "mean_absolute_difference_as_percent_of_the_mean_size": 10.2, "mean_absolute_difference_in_changes_between_members_as_percent_of_their_mean_size": 13.1}, "HSE06-D3 against RPA+rSE": {"on_each_member's_sign": {"agree": 3, "disagree": 0}, "on_each_pair's_order": {"agree": 3, "disagree": 0}, "mean_difference": -0.0467, "mean_absolute_difference_as_percent_of_the_mean_size": 5.7, "mean_absolute_difference_in_changes_between_members_as_percent_of_their_mean_size": 3.8}, "ωB97M-V against RPA+rSE": {"on_each_member's_sign": {"agree": 3, "disagree": 0}, "on_each_pair's_order": {"agree": 3, "disagree": 0}, "mean_difference": -0.00333, "mean_absolute_difference_as_percent_of_the_mean_size": 2.9, "mean_absolute_difference_in_changes_between_members_as_percent_of_their_mean_size": 3.8}}}]}